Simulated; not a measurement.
{"formula": "Cr2AgAu9", "space_group": "P4/mmm", "property": "relaxed structure and formation energy", "method": {"name": "r²SCAN", "program": "dft", "known_error": "On magnetic metals in our tests, it missed measured formation enthalpies by 0.08 eV per atom and volumes by 2% on average. Its competing phases and elements may have used any of our builds. Put on one zero, their energies agreed within 0.13 meV per atom in nine of ten, but about one magnetic run in fifty ended in another state."}, "notes": ["A learned potential took the relaxation's first steps, and DFT finished it. No distortion of lower symmetry was looked for, except any that an order of spins or orbitals brings, so the crystal may be unstable against one.", "The values with spin–orbit coupling rest on a further run, with no atom moved and the spins started along c. All the others leave it out.", "The hull is built from a list of measured and predicted phases of these elements, in the same method. Most of those were relaxed by a learned potential and then loosely by DFT, which in a few left the potential's cell as it was.", "In our tests the cohesive energies of 22 transition metals missed by 0.4 eV per atom on average, and a compound carries its elements' errors in proportion.", "The states at the Fermi level are averaged over about 0.1 eV.", "A label such as Au1 counts that element's sites, in the structure's order.", "The formation energy is relative to antiferromagnetic bcc Cr, fcc Ag and fcc Au.", "Our list of phases has no other structure of this formula, so none was compared.", "r²SCAN puts the magnetic metals Cr, Fe and Co too low in energy beside many of their compounds, so one that has been made can seem unstable, most of all where that element is among its competing phases. In our tests, the formation energies of CoSb, Co₂P, Zr₂Co, HfCo₂, FeGe, FeSi and Cr₃Si lay about 0.1 to 0.2 eV per atom above measured ones, but those of Pt's alloys with Cr or Fe (CrPt₃, FePt, FePt₃ and Fe₃Pt) lay about as far below.", "r²SCAN can give a metal moments that are too large, or that the real one lacks, and can choose the wrong order."], "values": {"formation_energy_eV_per_atom": -0.063, "energy_above_hull_meV_per_atom": 18, "cohesive_energy_eV_per_atom": 3.45, "band_gap_eV": 0.0, "states_at_fermi_level_per_eV_per_atom": 0.28, "unenhanced_sommerfeld_coefficient_mJ_per_K2_per_mol_of_atoms": 0.67, "density_g_per_cm3": 15.98, "volume_Å3_per_atom": 17.18, "magnetic_order": "ferromagnetic", "kind_of_order_is_decided_in_this_method": true, "net_moment_μB_per_formula_unit": 9.07, "formation_energy_with_spin_orbit_eV_per_atom": -0.071, "band_gap_with_spin_orbit_eV": 0.0, "states_at_fermi_level_with_spin_orbit_per_eV_per_atom": 0.31, "dimensions_of_bonding": 3, "is_polar": false, "nearest_neighbours_Å": {"Cr–Au": 2.87, "Au–Au": 2.88, "Ag–Au": 2.9}, "neighbours": {"Cr": "12 Au (4 at 2.87, 4 at 2.89 and 4 at 2.90 Å) [cuboctahedron]", "Ag": "12 Au (4 at 2.90 and 8 at 2.92 Å) [cuboctahedron]", "Au1": "4 Ag at 2.90 Å and 8 Au at 2.92 Å [cuboctahedron]", "Au2": "8 Au (4 at 2.89 and 4 at 2.90 Å) and 4 Cr at 2.89 Å [cuboctahedron]", "Au3": "8 Au (4 at 2.88 and 4 at 2.89 Å) and 4 Cr at 2.90 Å [cuboctahedron]", "Au4": "2 Cr at 2.87 Å, 8 Au (2 at 2.88, 4 at 2.90 and 2 at 2.92 Å) and 2 Ag at 2.92 Å [cuboctahedron]"}, "lowest_mixture_of_other_formulas": [{"formula": "CrAu4", "space_group": "I4/m", "share_of_atoms": 0.556, "formation_energy_eV_per_atom": -0.08, "structure_is_from": "the Materials Project"}, {"formula": "AgAu3", "space_group": "Pm-3m", "share_of_atoms": 0.333, "formation_energy_eV_per_atom": -0.06, "structure_is_from": "the Materials Project"}, {"formula": "CrAu", "space_group": "P4/mmm", "share_of_atoms": 0.111, "formation_energy_eV_per_atom": -0.147, "structure_is_by_analogy": true}], "energy_above_that_mixture_meV_per_atom": 18}, "structure": {"cell": {"a": 4.1, "c": 12.266}, "sites": [["Cr", "2g", 0, 0, 0.3336], ["Ag", "1a", 0, 0, 0], ["Au", "1c", 0.5, 0.5, 0], ["Au", "2e", 0, 0.5, 0.5], ["Au", "2h", 0.5, 0.5, 0.3345], ["Au", "4i", 0, 0.5, 0.1699]], "relaxed_in": "r²SCAN", "before_relaxation": {"source": "a calculated one from the Alexandria database", "space_group": "P4/mmm", "cell": {"a": 4.134, "c": 12.386}, "sites": [["Cr", "2g", 0, 0, 0.3334], ["Ag", "1a", 0, 0, 0], ["Au", "1c", 0.5, 0.5, 0], ["Au", "2e", 0, 0.5, 0.5], ["Au", "2h", 0.5, 0.5, 0.3346], ["Au", "4i", 0, 0.5, 0.1705]]}}, "run_times": {"relaxation_and_ground_state": ["The learned potential PET-OMat, first guess at the structure, which DFT may not use (12 atoms): 11 s on 4 vCPUs (AMD EPYC).", "r²SCAN single point, 4 runs (12 atoms, spin-polarised): from 13 s (50 k-points) to 39 s (256 k-points, light settings) on 4 vCPUs, summing to 1.7 min.", "r²SCAN single point, 13 runs (spin-polarised): from 10 s (24 atoms, 147 k-points, light settings) to 79 s (48 atoms, 64 k-points, light settings) on 16 vCPUs, summing to 6.1 min.", "r²SCAN relaxation, 2 runs (spin-polarised): 21 s (12 atoms, 243 k-points, 6 steps) and 82 s (24 atoms, 242 k-points, 5 steps) on 16 vCPUs.", "r²SCAN single point with band energies (12 atoms, 432 k-points, bands at 130 k-points, spin-polarised): 26 s on 16 vCPUs (AMD EPYC).", "r²SCAN single point with density of states (12 atoms, 147 k-points, 1,176-point k-mesh for the density of states, spin-polarised): 17 s on 16 vCPUs (AMD EPYC).", "r²SCAN+SOC single point with density of states (12 atoms, 147 k-points, 1,176-point k-mesh for the density of states): 59 s on 16 vCPUs (AMD EPYC).", "Together these used 2.7 vCPU-hours."]}}